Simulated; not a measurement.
{"formula": "Na2MnPd2O6", "space_group": "C2/m", "property": "relaxed structure and formation energy", "method": {"name": "r²SCAN+U (U = 1.7 eV on Mn)", "program": "dft", "known_error": "On oxides and halides with a U in our tests, it missed measured formation enthalpies by 0.03 eV per atom and volumes by 1% on average. Its competing phases and elements may have used any of our builds. Put on one zero, their energies agreed within 0.13 meV per atom in nine of ten, but about one magnetic run in fifty ended in another state."}, "notes": ["A learned potential took the relaxation's first steps, and DFT finished it. No distortion of lower symmetry was looked for, except any that an order of spins or orbitals brings, so the crystal may be unstable against one.", "The hull is built from a list of measured and predicted phases of these elements, in the same method. Most of those were relaxed by a learned potential and then loosely by DFT, which in a few left the potential's cell as it was.", "The energies of the metals with a U, and of O₂, F₂ and Cl₂, each have a shift that is fitted to measured formation enthalpies.", "A label such as O1 counts that element's sites, in the structure's order.", "The formation energy is relative to bcc Na, Mn's fitted energy, fcc Pd (ferromagnetic in r²SCAN, unlike the real metal; the moments lower that metal by about 10 meV per Pd atom) and O₂'s fitted energy.", "Our list of phases has no other structure of this formula, so none was compared.", "Its gap is called direct or indirect in the zone of the magnetic cell, which is twice as large as the crystal's primitive cell and folds its bands.", "In our tests on oxides of divalent Mn or Ni, the gap in r²SCAN with a U was mostly too narrow, by up to 1.8 eV.", "r²SCAN+U can choose the wrong magnetic order, or give one to a crystal that really has none."], "caution": "Some of these results are doubtful; see the notes after them.", "structure": {"cell": {"a": 5.262, "b": 9.307, "c": 5.693, "beta": 108.08}, "sites": [["Na", "4g", 0, 0.1637, 0], ["Mn", "2c", 0, 0, 0.5], ["Pd", "4h", 0, 0.3349, 0.5], ["O", "4i", 0.2783, 0, 0.3027], ["O", "8j", 0.2373, 0.1788, 0.6972]], "relaxed_in": "r²SCAN+U (U = 1.7 eV on Mn)", "before_relaxation": {"source": "a calculated one from the Alexandria database", "space_group": "C2/m", "cell": {"a": 5.353, "b": 9.448, "c": 5.804, "beta": 108.4}, "sites": [["Na", "4g", 0, 0.1647, 0], ["Mn", "2c", 0, 0, 0.5], ["Pd", "4h", 0, 0.3349, 0.5], ["O", "4i", 0.2773, 0, 0.3038], ["O", "8j", 0.2384, 0.1787, 0.6964]]}}, "values": {"formation_energy_eV_per_atom": -1.278, "energy_above_hull_meV_per_atom": 107, "band_gap_eV": 0.13, "gap_is_direct": false, "least_direct_gap_eV": 0.23, "density_g_per_cm3": 5.13, "volume_Å3_per_atom": 12.05, "magnetic_order": "antiferromagnetic", "kind_of_order_is_decided_in_this_method": true, "net_moment_μB_per_formula_unit": 0.0, "dimensions_of_bonding": 3, "is_polar": false, "nearest_neighbours_Å": {"Pd–O": 2.01, "Mn–O": 2.1, "Na–O": 2.36}, "neighbours": {"Na": "6 O (2 at 2.36, 2 at 2.42 and 2 at 2.43 Å) [NaO₆ octahedron, angles 76 to 103°]", "Mn": "6 O (2 at 2.10 and 4 at 2.17 Å) [MnO₆ octahedron, angles 80 to 100°]", "Pd": "6 O (2 at 2.01 and 4 at 2.04 Å) [PdO₆ octahedron, angles 82 to 97°]", "O1": "2 Pd at 2.04 Å, 1 Mn at 2.10 Å and 2 Na at 2.42 Å", "O2": "2 Pd at 2.01 and 2.04 Å, 1 Mn at 2.17 Å and 2 Na at 2.36 and 2.43 Å"}, "shortest_distances_of_other_pairs_Å": {"Mn–Pd": 3.05, "Na–Na": 3.05, "Pd–Pd": 3.07, "Na–Pd": 3.22, "Na–Mn": 3.23}, "lowest_mixture_of_other_formulas": [{"formula": "Na2Mn3O7", "space_group": "P-1", "share_of_atoms": 0.364, "formation_energy_eV_per_atom": -1.953, "structure_is_from": "the Materials Project"}, {"formula": "NaPd3O4", "space_group": "Pm-3n", "share_of_atoms": 0.267, "formation_energy_eV_per_atom": -0.965, "structure_is_from": "the Materials Project"}, {"formula": "Na2PdO3", "space_group": "Fddd", "share_of_atoms": 0.218, "formation_energy_eV_per_atom": -1.326, "structure_is_by_analogy": true}, {"formula": "NaPd3O6", "space_group": "P2/m", "share_of_atoms": 0.151, "formation_energy_eV_per_atom": -0.841, "structure_is_from": "our own calculations"}], "energy_above_that_mixture_meV_per_atom": 107}, "notes_on_the_results": {"notes": ["Through its 6 O, Na shares edges with 3 Na, 2 Mn and 4 Pd, and corners with 2 Mn and 4 Pd. Through its 6 O, Mn shares edges with 4 Na and 6 Pd, and corners with 4 Na. Through its 6 O, Pd shares edges with 4 Na, 3 Mn and 3 Pd, and corners with 4 Na.", "Occupations of the d shells' natural orbitals, out of 1 for each spin, with U = 1.7 eV on Mn: Mn, majority 0.99 × 3, 0.98, 0.95 and minority 0.12, 0.10, 0.03 × 3.", "The electrons with a U may settle in several states, and this is the lowest that a search found in this cell."]}, "run_times": {"relaxation_and_ground_state": ["The learned potential PET-OMat, first guess at the structure, which DFT may not use (11 atoms): 7 s on 4 vCPUs (Intel Xeon).", "r²SCAN+U single point, 8 runs (spin-polarised): from 15 s (22 atoms, 24 k-points, light settings) to 32 s (11 atoms, 180 k-points, light settings) on 4 vCPUs (Intel Xeon), summing to 3.1 min.", "r²SCAN+U single point, 11 runs (spin-polarised): from 6 s (22 atoms, 80 k-points, light settings) to 67 s (22 atoms, 384 k-points) on 16 vCPUs (Intel Xeon), summing to 4.5 min.", "r²SCAN+U search for the lowest filling of the orbitals, 2 runs (spin-polarised, light settings): 15 s (22 atoms, 12 k-points) and 16 s (11 atoms, 3×3×3 k-mesh) on 4 vCPUs (Intel Xeon).", "r²SCAN+U relaxation, 2 runs (11 atoms, spin-polarised): 16 s (180 k-points, 5 steps) and 29 s (294 k-points, 2 steps) on 16 vCPUs (Intel Xeon).", "r²SCAN+U single point with band energies, 3 runs (22 atoms, 384 k-points, spin-polarised): from 48 s (bands at 30 k-points) to 98 s (bands at 275 k-points) on 16 vCPUs (Intel Xeon), summing to 3.4 min.", "Together these used 2.6 vCPU-hours."]}}